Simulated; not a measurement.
{"formula": "Li2PdF6", "space_group": "P4_2/mnm", "property": "phonon spectrum", "method": {"name": "harmonic phonons by finite displacements in r²SCAN", "program": "The DFT code for the forces and phonopy 4.13 for the interpolation, with our own scripts for the force constants and sums", "known_error": "In our tests of r²SCAN on insulators without moments, the highest optical frequency at Γ, without any longitudinal shift, was typically 1.3% from the measured one (91 crystals) and the entropy at 298 K 1.2% (62), with nine in ten within about 6 and 4%, but one soft polar mode was 30% too low."}, "notes": ["The force constants are from frozen waves at 8 distinct wavevectors, on a superlattice that is at least 13 Å across.", "The LO–TO splitting is from Born charges and ε∞ found by perturbation theory with r²SCAN.", "The optical frequencies at Γ are without the shift of the longitudinal modes.", "The sums over the modes are given whether or not the crystal survives to each temperature, and leave out anharmonicity and thermal expansion.", "An instability between the calculated wavevectors could be missed, as could a weak one to a uniform strain.", "The Debye temperature is that of a Debye spectrum with the same mean frequency, and can lie far from the usual one, which rests on the sound waves.", "The dispersion's lines are in the reciprocal axes of the conventional cell, and run from Γ up to the wave that doubles the primitive cell. A point with * is interpolated, which is least sure for the lowest branches, and can make a real mode imaginary. At ζ = 0 the longitudinal modes have their shift for that direction.", "The remaining notes are on the crystal's structure and ground state.", "In our tests on compounds of Rh, Ir, Pd, Pt or Au with oxygen or a halogen, the gap in r²SCAN was typically 30 to 50% narrower than HSE06's, which may itself be too wide."], "values": {"has_imaginary_modes": false, "highest_frequency_cm-1": 654, "optical_frequencies_at_gamma_cm-1": [46, 82, 82, 89, 125, 151, 151, 167, 167, 228, 239, 239, 239, 248, 250, 250, 250, 256, 256, 263, 274, 274, 291, 293, 293, 299, 301, 314, 314, 323, 323, 336, 336, 351, 360, 382, 384, 414, 496, 544, 544, 554, 557, 564, 564, 576, 578, 580, 589, 589, 650], "highest_longitudinal_frequency_at_gamma_cm-1": 654, "frequencies_at_zone_boundary_cm-1": {"Z": [51, 51, 52, 52, 70, 70, 89, 89, 160, 160, 171, 171, 227, 227, 234, 234, 250, 250, 250, 250, 260, 260, 269, 269, 277, 277, 300, 300, 302, 302, 303, 303, 334, 334, 336, 336, 356, 356, 393, 393, 483, 483, 543, 543, 555, 555, 567, 567, 577, 577, 586, 586, 652, 652], "X": [85, 85, 97, 97, 110, 110, 119, 119, 128, 128, 182, 182, 204, 204, 229, 229, 238, 238, 254, 254, 272, 272, 278, 278, 279, 279, 281, 281, 296, 296, 319, 319, 321, 321, 366, 366, 376, 376, 382, 382, 436, 436, 544, 544, 546, 546, 570, 570, 590, 590, 607, 607, 636, 636], "M": [88, 88, 110, 110, 114, 114, 116, 116, 143, 143, 165, 165, 184, 184, 205, 205, 228, 228, 255, 255, 258, 258, 266, 266, 296, 296, 298, 298, 301, 301, 325, 325, 345, 345, 348, 348, 364, 364, 386, 386, 431, 431, 545, 545, 561, 561, 573, 573, 577, 577, 599, 599, 602, 602], "R": [88, 88, 94, 94, 104, 104, 129, 129, 129, 129, 185, 185, 208, 208, 225, 225, 237, 237, 248, 248, 260, 260, 270, 270, 290, 290, 290, 290, 298, 298, 319, 319, 319, 319, 356, 356, 381, 381, 404, 404, 430, 430, 544, 544, 550, 550, 576, 576, 578, 578, 602, 602, 637, 637], "A": [98, 98, 100, 100, 117, 117, 120, 120, 143, 143, 169, 169, 184, 184, 204, 204, 228, 228, 254, 254, 261, 261, 266, 266, 280, 280, 300, 300, 307, 307, 316, 316, 345, 345, 360, 360, 363, 363, 401, 401, 424, 424, 544, 544, 559, 559, 576, 576, 578, 578, 597, 597, 600, 600]}, "dispersion_cm-1": {"(ζ, 0, 0)": {"ζ = 0": [0, 0, 0, 46, 82, 83, 89, 125, 151, 151, 167, 167, 229, 239, 239, 239, 248, 249, 250, 250, 256, 263, 273, 274, 281, 291, 293, 293, 299, 301, 314, 318, 323, 323, 336, 351, 360, 381, 384, 402, 414, 496, 544, 544, 554, 557, 564, 576, 578, 580, 584, 589, 650, 651], "ζ = 1/4*": [50, 55, 69, 84, 93, 99, 100, 113, 143, 149, 167, 177, 216, 225, 229, 232, 240, 246, 248, 255, 267, 270, 275, 277, 279, 280, 290, 299, 299, 300, 306, 314, 319, 323, 347, 367, 374, 379, 382, 384, 427, 464, 540, 544, 544, 551, 572, 576, 583, 584, 588, 614, 636, 645], "ζ = 1/2": [85, 85, 97, 97, 110, 110, 119, 119, 128, 128, 182, 182, 204, 204, 229, 229, 238, 238, 254, 254, 272, 272, 278, 278, 279, 279, 281, 281, 296, 296, 319, 319, 321, 321, 366, 366, 376, 376, 382, 382, 436, 436, 544, 544, 546, 546, 570, 570, 590, 590, 607, 607, 636, 636]}, "(ζ, ζ, 0)": {"ζ = 0": [0, 0, 0, 46, 82, 83, 89, 125, 151, 151, 167, 167, 229, 239, 239, 239, 248, 249, 250, 250, 256, 263, 273, 274, 281, 291, 293, 293, 299, 301, 314, 318, 323, 323, 336, 351, 360, 381, 384, 402, 414, 496, 544, 544, 554, 557, 564, 576, 578, 580, 584, 589, 650, 651], "ζ = 1/4": [55, 70, 94, 103, 104, 106, 110, 112, 139, 140, 161, 182, 206, 215, 224, 232, 233, 237, 238, 261, 263, 268, 269, 273, 279, 288, 290, 294, 295, 306, 318, 321, 326, 334, 342, 364, 372, 375, 376, 387, 424, 453, 544, 544, 546, 556, 568, 570, 580, 588, 595, 609, 625, 637], "ζ = 1/2": [88, 88, 110, 110, 114, 114, 116, 116, 143, 143, 165, 165, 184, 184, 205, 205, 228, 228, 255, 255, 258, 258, 266, 266, 296, 296, 298, 298, 301, 301, 325, 325, 345, 345, 348, 348, 364, 364, 386, 386, 431, 431, 545, 545, 561, 561, 573, 573, 577, 577, 599, 599, 602, 602]}, "(0, 0, ζ)": {"ζ = 0": [0, 0, 0, 46, 82, 82, 89, 125, 151, 151, 167, 167, 229, 239, 239, 239, 248, 249, 249, 250, 256, 256, 263, 274, 274, 291, 293, 293, 301, 305, 314, 314, 323, 323, 336, 336, 351, 361, 381, 414, 459, 496, 544, 544, 554, 557, 564, 564, 576, 580, 589, 589, 650, 654], "ζ = 1/4*": [26, 26, 48, 54, 73, 73, 83, 116, 156, 156, 168, 168, 230, 233, 233, 237, 249, 250, 250, 250, 258, 258, 266, 271, 271, 293, 296, 296, 296, 305, 308, 308, 330, 330, 336, 336, 352, 360, 384, 406, 469, 492, 543, 543, 554, 556, 565, 565, 576, 579, 588, 588, 650, 654], "ζ = 1/2": [51, 51, 52, 52, 70, 70, 89, 89, 160, 160, 171, 171, 227, 227, 234, 234, 250, 250, 250, 250, 260, 260, 269, 269, 277, 277, 300, 300, 302, 302, 303, 303, 334, 334, 336, 336, 356, 356, 393, 393, 483, 483, 543, 543, 555, 555, 567, 567, 577, 577, 586, 586, 652, 652]}}, "density_of_states": {"bin_width_cm-1": 40, "percent_of_modes": [0, 3, 11, 5, 5, 9, 13, 14, 7, 7, 4, 1, 0, 7, 9, 5, 1]}, "mean_frequency_cm-1": 322, "mean_frequency_by_element_cm-1": {"Li": 338, "Pd": 279, "F": 325}, "debye_temperature_of_the_mean_frequency_K": 619, "widest_gap_cm-1": 45, "branch_groups": [{"branches": 42, "range_cm-1": [0, 495], "kinetic_energy_percent": {"F": 62, "Li": 28, "Pd": 10}}, {"branches": 12, "range_cm-1": [540, 654], "kinetic_energy_percent": {"F": 83, "Pd": 15}}], "zero_point_energy_meV_per_atom": 60.0, "vibrational_free_energy_meV_per_atom": {"50 K": 60, "100 K": 58, "200 K": 49, "298 K": 31, "600 K": -60, "1000 K": -236}, "vibrational_entropy_J_per_K_mol_atoms": {"50 K": 1.3, "100 K": 4.9, "200 K": 13.4, "298 K": 20.6, "600 K": 36.0, "1000 K": 48.3}, "isochoric_heat_capacity_J_per_K_mol_atoms": {"50 K": 2.8, "100 K": 8.3, "200 K": 16.2, "298 K": 20.0, "600 K": 23.5, "1000 K": 24.4}, "isochoric_specific_heat_at_298_K_J_per_g_K": 0.768, "mean_on_site_force_constant_N_per_m": {"Li": 49, "Pd": 794, "F": 152}, "rms_displacement_along_one_axis_at_298_K_Å": {"Li": 0.124, "Pd": 0.078, "F": 0.112}, "rms_displacement_along_one_axis_at_0_K_Å": {"Li": 0.089, "Pd": 0.034, "F": 0.063}, "rms_displacement_by_axis_at_298_K_Å": {"Li": {"c": 0.11, "perpendicular to c": 0.131}, "Pd": {"c": 0.074, "perpendicular to c": 0.08}, "F": {"c": 0.099, "perpendicular to c": 0.118}}}, "structure": {"cell": {"a": 4.614, "c": 9.011}, "sites": [["Li", "4e", 0, 0, 0.3363], ["Pd", "2a", 0, 0, 0], ["F", "4f", 0.2939, 0.2939, 0], ["F", "8j", 0.3064, 0.3064, 0.3397]], "relaxed_in": "r²SCAN", "starting_structure": "a calculated one from the Materials Project"}, "ground_state": {"method": "r²SCAN", "program": "dft", "energy_above_hull_meV_per_atom": 0, "magnetic_order": "none"}, "notes_on_the_results": {"notes": ["The zone's boundary is listed only where a wave doubles the cell. The softest mode there has 48% of its kinetic energy on F and 46% on Pd, and moves the atoms mostly perpendicular to c."]}, "run_times": {"this_property": ["r²SCAN single point (18 atoms, 128 k-points): 12 s on 4 vCPUs (AMD EPYC).", "r²SCAN single point, 59 runs: from 10 s (18 atoms, 128 k-points) to 41 s (72 atoms, 32 k-points) on 16 vCPUs (AMD EPYC), summing to 23 min.", "r²SCAN DFPT permittivity and Born charges with their ground state (18 atoms, 72 k-points, further k-points of its own for the field's response): 15 s on 16 vCPUs (AMD EPYC).", "phonopy, phonon spectrum and thermal properties from given force constants (18 atoms): 3 s on 4 vCPUs (AMD EPYC).", "phonopy, phonon density of states from given force constants (18 atoms): 2 s on 4 vCPUs (AMD EPYC).", "phonopy, phonon dispersion from given force constants (18 atoms): 2 s on 4 vCPUs (AMD EPYC).", "Together these used 6.3 vCPU-hours."]}}